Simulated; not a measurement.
{"formula": "C20H16Cl2O4S2", "space_group": "P-1", "property": "Bader charges", "method": {"name": "r²SCAN+rVV10, with Bader's analysis of the density", "program": "our DFT code", "known_error": "In our tests on over 100 crystals, our DFT code's and VASP's mean charges of an element differed by 0.01 e in the median, and by about 0.3 e at most, in perchlorates, where our DFT code's match a calculation with all the electrons."}, "notes": ["Sites are numbered by element in the order of the structure's list, and are given only where an element's atoms differ by 0.05 e or more.", "A Bader charge is not an oxidation state: in a salt it's usually smaller, and in an alloy it also counts how the atoms share the space.", "Our own script averages the atoms' charges, and gives any maximum of the density on a bond between two like atoms of a non-metal or metalloid to those atoms.", "The remaining notes are on the crystal's structure and ground state.", "In a crystal of molecules, the gap in r²SCAN+rVV10 was typically 35 to 45% narrower than by G₀W₀ in our tests."], "structure": {"cell": {"a": 5.369, "b": 6.845, "c": 12.409, "alpha": 97.71, "beta": 92.68, "gamma": 92.99}, "sites": [["C", "2i", 0.0445, 0.0902, 0.41], ["C", "2i", 0.0401, 0.3014, 0.8091], ["C", "2i", 0.1095, 0.3107, 0.157], ["C", "2i", 0.1097, 0.6368, 0.8925], ["C", "2i", 0.126, 0.8267, 0.5189], ["C", "2i", 0.1672, 0.9227, 0.4279], ["C", "2i", 0.1784, 0.6467, 0.2422], ["C", "2i", 0.1861, 0.4443, 0.8768], ["C", "2i", 0.2541, 0.4543, 0.2259], ["C", "2i", 0.2549, 0.6491, 0.5451], ["H", "2i", 0.0825, 0.1586, 0.3382], ["H", "2i", 0.0989, 0.1513, 0.7958], ["H", "2i", 0.1673, 0.1607, 0.143], ["H", "2i", 0.175, 0.5935, 0.615], ["H", "2i", 0.2416, 0.5295, 0.4772], ["H", "2i", 0.3567, 0.4067, 0.9171], ["H", "2i", 0.4248, 0.4164, 0.2661], ["H", "2i", 0.4536, 0.686, 0.564], ["O", "2i", 0.4242, 0.9893, 0.2618], ["O", "2i", 0.4269, 0.262, 0.6267], ["S", "2i", 0.3689, 0.8317, 0.3256], ["Cl", "2i", 0.2937, 0.8163, 0.976]], "relaxed_in": "r²SCAN+rVV10", "starting_structure": "a measured one from the Crystallography Open Database"}, "values": {"mean_charges_e": {"C": -0.03, "H": 0.08, "O": -1.37, "S": 2.65, "Cl": -0.23}, "charges_of_unlike_sites_e": {"C1": 0.0, "C2": 0.01, "C3": 0.02, "C4": 0.04, "C5": 0.04, "C6": -0.2, "C7": -0.21, "C8": 0.03, "C9": -0.02, "C10": 0.01, "H1": 0.08, "H2": 0.1, "H3": 0.11, "H4": 0.03, "H5": 0.04, "H6": 0.09, "H7": 0.11, "H8": 0.05}, "mean_basin_volumes_Å3": {"C": 10.3, "H": 6.1, "O": 17.6, "S": 6.9, "Cl": 30.6}}, "ground_state": {"method": "r²SCAN+rVV10", "program": "our DFT code", "energy_above_hull_meV_per_atom": 242, "magnetic_order": "none"}, "run_times": {"this_property": ["Our DFT code, r²SCAN+rVV10 single point with Bader charges (44 atoms, 96 k-points): 30 s on 16 vCPUs (AMD EPYC)."]}}